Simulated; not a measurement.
{"material": "amorphous SiO₂/largely crystalline HfO₂ with an oxide layer of 75% Ba and 25% W", "family": "dipole layers between amorphous silica and largely crystalline hafnia", "design": {"dopant": "W", "codopant": "Ba", "share": 75}, "added_cations_1e14_per_cm2": {"Ba": 5.44, "W": 1.81}, "method": "Learned potentials made this structure. NEP89 quenched the two films, and PET-MAD relaxed them, and then, with every mass set to 25 u, melted the middle of the stack at 5000 K, held it at 3200 K for 4.5 ps, cooled it to 1400 K in 9 ps and then to 100 K, and relaxed it. r²SCAN at 500 eV (PAW, Γ point, dipole correction) then relaxed it for up to 12 steps, towards 0.12 eV/Å. Atoms tagged 0 stayed where the potentials put them, and those tagged 2 moved as one body. The undoped stacks' and crystalline oxides' values were calculated beforehand in the DFT code, with the same PAW files. A threshold shift is the vacuum step of a blank, which is the same stack with a layer of HfO₂, less this stack's.", "check_against_measurements": "This method missed its check: for six elements, differences between mean shifts were 0.32 V off, where 0.25 was allowed and predicting no change gives 0.44. That supports a large change's direction, and not its size. The other quantities are unchecked. No measured shift was compared for Ba. No measured shift was compared for W.", "limits": "There is no silicon channel, gate metal or fixed charge, and the layer was put at the interface by hand. The potentials have no explicit long-range electrostatics. PET-MAD's energies favour large dipoles more than r²SCAN's do, so it probably exaggerates differences between layers. The slab's free faces can set its gap. The melt's height is fixed by an assumed volume for each oxide, which the added thickness mostly repeats.", "note": "This is one small glass. Its step scatters from glass to glass by 0.6 to 1.2 V, depending on the layer, so only the mean of many is a prediction. A state's shares are as the DFT code divides it among the atoms, and another division would give other shares.", "zero_of_the_shifts": "The blank only adds HfO₂ to HfO₂, which should shift nothing, yet its vacuum step lies 0.26 ± 0.05 V from that of the stack with no layer, for an unknown cause. So the zero of these shifts is unsure by about that much, and those from the blank were mostly more negative than the measured ones.", "threshold_shift_of_all_cells_V": {"mean": -1.109, "standard_error": 0.077, "cells": 126, "mean_from_the_stack_with_no_layer": -0.844}, "r2SCAN": {"vacuum_step_hafnia_less_silica_eV": -0.353, "slab_gap_eV": 4.402, "highest_filled_state_shares": {"O": 0.95, "Si": 0.0, "Hf": 0.04, "W": 0.0, "Ba": 0.01}, "lowest_empty_state_shares": {"O": 0.41, "Si": 0.01, "Hf": 0.04, "W": 0.51, "Ba": 0.04}, "threshold_shift_V": -1.307, "largest_force_left_eV_per_angstrom": 0.095, "dopants": {"Ba": {"effective_coordination_number": 5.69, "oxygen_bond_angstrom": 2.697, "share_of_its_oxygens_on_Si": 0.43, "share_of_its_oxygens_on_Hf": 0.47}, "W": {"effective_coordination_number": 4.38, "oxygen_bond_angstrom": 1.832, "share_of_its_oxygens_on_Si": 0.0, "share_of_its_oxygens_on_Hf": 0.44}}, "Si_O_Si_bridges": 45, "oxygens_on_one_Si": 6, "O_O_bonds": 0}, "structure_from_the_learned_potentials": {"cell_angstrom": [10.5, 10.5, 30.0], "elements": "O O O O O O Si O O O O Si O Si O O O O O O Si Si O O O Si O O Si Si O O Si O O O Si Si O O O Si O Si O Si O O O O O Si Si Si O O Si Si O Si O Si O Si O O O Si O O O Si O Hf Hf O O Hf O Hf Hf O O Hf O O Hf O O O O O Hf Hf Hf O O O O O O Hf O Hf O O O Hf O Hf O Hf Hf Hf O O Hf O O O O O O Hf O O O O O O O O Hf O O O Hf Hf O O Hf Hf O O O O W O O O O W Ba Ba Ba O O Ba Ba O Ba O O O", "tags": "01110010100100101010101110010100001011001011010001100111001001001101110112221122112222222111111122212222122211122111112121111222112112212122211111111111111111111111", "positions_angstrom": [[5.513, 0.102, 5.562], [9.967, 0.677, 10.002], [10.334, 6.407, 12.152], [6.1, 7.01, 10.413], [1.048, 9.253, 6.326], [4.401, 6.578, 8.45], [4.325, 3.296, 9.638], [0.268, 1.223, 5.521], [5.698, 0.582, 12.522], [9.171, 1.807, 7.507], [7.974, 6.078, 5.393], [3.972, 2.485, 14.267], [6.774, 4.021, 6.371], [9.333, 6.546, 8.134], [6.642, 2.781, 11.454], [2.059, 8.61, 8.639], [9.928, 8.914, 11.252], [5.366, 3.629, 8.453], [9.33, 6.727, 9.76], [2.837, 3.448, 9.012], [5.099, 7.698, 9.386], [8.251, 4.642, 6.171], [4.556, 4.36, 10.869], [7.98, 7.361, 12.049], [4.934, 3.516, 13.416], [6.03, 10.327, 8.576], [4.247, 4.987, 6.408], [6.54, 0.332, 10.016], [10.263, 1.562, 8.659], [2.444, 8.55, 10.171], [8.074, 7.434, 7.58], [4.642, 2.486, 6.154], [9.298, 1.867, 5.887], [9.106, 3.44, 5.449], [0.454, 0.598, 12.526], [2.879, 0.58, 6.061], [5.862, 1.298, 11.155], [1.433, 6.004, 11.863], [4.71, 0.629, 8.035], [7.489, 8.835, 5.466], [2.929, 1.774, 13.202], [4.408, 0.924, 6.445], [1.978, 7.288, 11.016], [1.381, 1.975, 12.704], [7.22, 0.104, 7.522], [5.622, 3.962, 12.025], [5.75, 8.758, 8.339], [9.016, 5.047, 7.56], [2.831, 7.26, 6.505], [1.651, 2.348, 11.131], [1.825, 9.89, 10.826], [1.318, 0.357, 6.441], [1.547, 7.996, 7.232], [1.517, 3.458, 9.983], [2.202, 5.612, 13.16], [1.226, 4.865, 10.693], [7.268, 7.373, 6.146], [4.265, 6.544, 6.828], [5.361, 7.476, 13.0], [5.257, 3.793, 6.84], [1.049, 0.831, 7.978], [6.422, 6.868, 12.015], [5.643, 7.14, 6.186], [7.098, 10.354, 5.91], [4.52, 1.868, 10.388], [4.059, 8.598, 10.295], [0.276, 7.023, 7.514], [0.262, 10.292, 11.133], [6.4, 5.952, 15.69], [0.177, 3.062, 9.157], [8.124, 0.929, 5.249], [9.381, 7.396, 11.262], [4.089, 7.314, 18.943], [0.455, 1.85, 24.32], [0.455, 7.105, 24.319], [5.708, 3.003, 24.742], [8.098, 3.97, 14.726], [5.724, 3.405, 19.251], [9.209, 8.254, 24.743], [9.206, 9.69, 23.215], [2.396, 8.728, 19.042], [7.676, 2.143, 19.289], [2.2, 8.252, 24.745], [7.455, 7.106, 24.324], [7.454, 0.6, 22.734], [3.954, 0.6, 22.732], [2.205, 4.439, 23.222], [5.706, 8.254, 24.751], [9.206, 5.812, 24.692], [9.183, 4.62, 21.079], [3.845, 4.418, 19.142], [1.984, 7.147, 20.333], [5.691, 8.496, 19.518], [4.049, 0.731, 20.618], [9.15, 3.567, 19.079], [9.182, 10.337, 21.052], [7.458, 3.327, 22.927], [3.955, 5.852, 22.737], [0.458, 5.843, 22.739], [7.086, 9.988, 18.878], [0.457, 3.317, 22.93], [3.954, 7.103, 24.323], [5.702, 0.562, 24.689], [2.204, 9.688, 23.214], [2.164, 4.7, 21.116], [0.455, 8.567, 22.92], [2.208, 5.81, 24.693], [5.707, 4.443, 23.218], [5.771, 9.879, 21.141], [1.968, 3.459, 19.41], [7.418, 4.693, 19.114], [5.705, 9.691, 23.22], [9.209, 4.441, 23.221], [7.444, 6.102, 20.562], [5.643, 7.172, 21.029], [2.258, 8.372, 14.733], [0.574, 0.525, 20.588], [5.651, 4.668, 20.98], [2.203, 2.999, 24.75], [4.537, 1.874, 18.326], [3.956, 3.326, 22.933], [3.178, 3.334, 15.388], [0.425, 4.827, 18.999], [3.92, 5.984, 20.531], [1.914, 0.579, 15.33], [9.204, 0.56, 24.687], [3.956, 8.574, 22.934], [0.454, 0.593, 22.736], [9.262, 7.141, 20.449], [4.12, 9.824, 19.242], [7.454, 5.853, 22.739], [5.647, 1.948, 20.729], [7.366, 0.604, 20.535], [9.206, 3.002, 24.747], [5.703, 5.812, 24.692], [9.011, 3.186, 17.149], [7.456, 1.856, 24.316], [0.344, 6.018, 20.688], [7.454, 8.574, 22.933], [2.204, 0.558, 24.686], [3.954, 1.852, 24.318], [3.239, 1.557, 16.8], [1.838, 2.706, 17.582], [0.044, 2.295, 19.793], [2.692, 10.14, 17.363], [2.294, 9.872, 21.09], [7.556, 4.746, 16.249], [7.084, 7.25, 18.914], [2.403, 1.849, 20.492], [0.612, 9.752, 19.117], [6.588, 5.228, 12.289], [1.486, 9.395, 15.988], [9.01, 3.917, 12.256], [7.18, 1.244, 16.75], [0.528, 4.128, 15.801], [1.524, 7.975, 17.322], [10.22, 9.514, 15.91], [3.953, 6.079, 14.945], [9.218, 8.213, 17.986], [6.302, 3.617, 17.122], [3.85, 9.651, 13.104], [8.922, 5.798, 16.76], [0.49, 3.023, 13.477], [4.684, 1.344, 15.202]]}, "structure_after_r2SCAN": {"cell_angstrom": [10.5, 10.5, 30.0], "elements": "O O O O O O Si O O O O Si O Si O O O O O O Si Si O O O Si O O Si Si O O Si O O O Si Si O O O Si O Si O Si O O O O O Si Si Si O O Si Si O Si O Si O Si O O O Si O O O Si O Hf Hf O O Hf O Hf Hf O O Hf O O Hf O O O O O Hf Hf Hf O O O O O O Hf O Hf O O O Hf O Hf O Hf Hf Hf O O Hf O O O O O O Hf O O O O O O O O Hf O O O Hf Hf O O Hf Hf O O O O W O O O O W Ba Ba Ba O O Ba Ba O Ba O O O", "tags": "01110010100100101010101110010100001011001011010001100111001001001101110112221122112222222111111122212222122211122111112121111222112112212122211111111111111111111111", "positions_angstrom": [[5.513, 0.102, 5.562], [9.93, 0.677, 9.982], [10.363, 6.394, 12.111], [6.077, 7.01, 10.428], [1.048, 9.253, 6.326], [4.401, 6.578, 8.45], [4.32, 3.288, 9.64], [0.268, 1.223, 5.521], [5.645, 0.49, 12.476], [9.171, 1.807, 7.507], [7.974, 6.078, 5.393], [3.944, 2.379, 14.25], [6.774, 4.021, 6.371], [9.333, 6.546, 8.134], [6.619, 2.736, 11.478], [2.059, 8.61, 8.639], [9.918, 8.916, 11.252], [5.366, 3.629, 8.453], [9.317, 6.748, 9.749], [2.837, 3.448, 9.012], [5.09, 7.708, 9.394], [8.251, 4.642, 6.171], [4.555, 4.335, 10.875], [7.987, 7.318, 12.056], [4.903, 3.444, 13.419], [6.03, 10.327, 8.576], [4.247, 4.987, 6.408], [6.551, 0.347, 9.999], [10.263, 1.562, 8.659], [2.449, 8.617, 10.173], [8.074, 7.434, 7.58], [4.642, 2.486, 6.154], [9.298, 1.867, 5.887], [9.106, 3.44, 5.449], [0.399, 0.65, 12.487], [2.879, 0.58, 6.061], [5.83, 1.266, 11.15], [1.458, 6.015, 11.764], [4.71, 0.629, 8.035], [7.489, 8.835, 5.466], [2.882, 1.729, 13.162], [4.408, 0.924, 6.445], [2.006, 7.399, 11.093], [1.334, 2.013, 12.73], [7.22, 0.104, 7.522], [5.604, 3.92, 12.042], [5.75, 8.758, 8.339], [9.016, 5.047, 7.56], [2.831, 7.26, 6.505], [1.546, 2.543, 11.197], [1.801, 9.965, 10.782], [1.318, 0.357, 6.441], [1.547, 7.996, 7.232], [1.494, 3.536, 9.944], [2.249, 5.448, 12.975], [1.249, 5.035, 10.453], [7.268, 7.373, 6.146], [4.265, 6.544, 6.828], [5.385, 7.457, 13.038], [5.257, 3.793, 6.84], [1.049, 0.831, 7.978], [6.419, 6.846, 12.027], [5.643, 7.14, 6.186], [7.098, 10.354, 5.91], [4.5, 1.852, 10.372], [4.064, 8.65, 10.272], [0.276, 7.023, 7.514], [0.231, 10.309, 11.121], [6.35, 5.752, 15.89], [0.185, 3.067, 9.113], [8.124, 0.929, 5.249], [9.383, 7.39, 11.261], [4.027, 6.903, 18.921], [0.387, 1.433, 24.292], [0.388, 6.688, 24.29], [5.64, 2.586, 24.713], [8.008, 3.848, 14.744], [5.665, 3.016, 19.179], [9.141, 7.837, 24.715], [9.138, 9.272, 23.186], [2.342, 8.336, 19.014], [7.63, 1.759, 19.262], [2.132, 7.835, 24.716], [7.387, 6.689, 24.295], [7.387, 0.183, 22.705], [3.887, 0.183, 22.703], [2.138, 4.022, 23.193], [5.638, 7.837, 24.722], [9.138, 5.395, 24.664], [9.118, 4.207, 21.037], [3.779, 3.993, 19.136], [1.917, 6.75, 20.296], [5.624, 8.088, 19.484], [3.976, 0.285, 20.629], [9.086, 3.182, 19.088], [9.109, 9.942, 21.001], [7.391, 2.91, 22.899], [3.887, 5.434, 22.708], [0.39, 5.426, 22.71], [7.002, 9.613, 18.829], [0.389, 2.9, 22.901], [3.887, 6.685, 24.294], [5.634, 0.145, 24.66], [2.136, 9.27, 23.185], [2.096, 4.288, 21.085], [0.387, 8.15, 22.892], [2.14, 5.393, 24.665], [5.639, 4.026, 23.189], [5.709, 9.467, 21.108], [1.893, 3.045, 19.396], [7.361, 4.327, 19.053], [5.637, 9.274, 23.191], [9.141, 4.024, 23.192], [7.38, 5.708, 20.538], [5.574, 6.773, 21.003], [2.295, 8.0, 14.692], [0.505, 0.118, 20.561], [5.602, 4.264, 20.939], [2.135, 2.582, 24.721], [4.588, 1.506, 18.113], [3.888, 2.908, 22.904], [3.151, 3.173, 15.395], [0.373, 4.427, 18.965], [3.865, 5.567, 20.508], [2.007, 0.159, 15.184], [9.136, 0.143, 24.659], [3.888, 8.157, 22.906], [0.387, 0.176, 22.707], [9.21, 6.732, 20.422], [4.056, 9.436, 19.194], [7.386, 5.436, 22.711], [5.546, 1.531, 20.626], [7.29, 0.205, 20.487], [9.138, 2.585, 24.718], [5.636, 5.395, 24.663], [8.935, 2.927, 17.13], [7.388, 1.439, 24.288], [0.292, 5.619, 20.662], [7.387, 8.157, 22.904], [2.136, 0.14, 24.657], [3.886, 1.435, 24.289], [3.195, 1.232, 16.72], [1.81, 2.353, 17.54], [-0.001, 1.891, 19.752], [2.585, 9.845, 17.346], [2.224, 9.453, 21.06], [7.52, 4.509, 16.336], [7.037, 6.869, 18.904], [2.36, 1.418, 20.424], [0.553, 9.353, 19.089], [6.554, 5.201, 12.303], [1.495, 9.024, 15.934], [8.994, 3.908, 12.396], [7.1, 0.941, 16.703], [0.532, 4.031, 15.989], [1.529, 7.601, 17.26], [10.237, 9.149, 15.823], [3.966, 5.876, 14.845], [9.139, 7.924, 17.993], [6.257, 3.3, 17.09], [3.778, 9.594, 13.196], [8.92, 5.544, 16.824], [0.46, 2.985, 13.617], [4.638, 1.166, 15.093]]}, "run_times": ["melt and quench of 2 cells with the learned potential PET-MAD, 64 runs (164 atoms): 1,806 to 5,911 s each on 4 vCPUs (AMD EPYC, Intel Xeon).", "r²SCAN relaxation, 127 runs (164 atoms): 127 to 850 s each on 16 vCPUs (AMD EPYC, Intel Xeon).", "HSE06 single point, 4 runs (164 atoms): 457 to 719 s each on 16 vCPUs (AMD EPYC)."]}